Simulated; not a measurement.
{"formula": "C7H6BrNO", "space_group": "P2_12_12_1", "property": "refractive index and optical absorption", "method": {"name": "r²SCAN+rVV10 by independent particles, moved to HSE06's gap, without excitons, local fields, phonons or spin–orbit coupling", "program": "dft", "known_error": "In our tests on three crystals of molecules or rare-gas atoms the refractive index was 6 to 9% too high, partly because their relaxed cells are denser than the measured ones."}, "notes": ["Local fields, which are strong in a molecule or a molecular ion, would lower the index most along its bonds, and can halve the birefringence, though they hardly changed a carbonate's.", "The onsets rest on HSE06's gap, which is too narrow in such crystals, and leave out excitons, which lower a real edge and so take back much of that error, or reverse it. In our two tests, that gap lay 0.3 and 0.4 eV above the measured edge of absorption.", "The remaining notes are on the crystal's structure and ground state.", "In a crystal of molecules, the gap in r²SCAN+rVV10 was typically 35 to 45% narrower than by G₀W₀ in our tests."], "structure": {"cell": {"a": 4.593, "b": 6.57, "c": 22.486}, "sites": [["C", "4a", 0.0061, 0.2404, 0.345], ["C", "4a", 0.0283, 0.4954, 0.4228], ["C", "4a", 0.0542, 0.9934, 0.8952], ["C", "4a", 0.0955, 0.0649, 0.3164], ["C", "4a", 0.1369, 0.3053, 0.3982], ["C", "4a", 0.1429, 0.8157, 0.9232], ["C", "4a", 0.1834, 0.0492, 0.842], ["H", "4a", -0.0055, 0.0179, 0.2751], ["H", "4a", 0.0263, 0.3224, 0.0081], ["H", "4a", 0.1183, 0.5842, 0.5856], ["H", "4a", 0.0396, 0.7714, 0.9643], ["H", "4a", 0.1689, 0.8299, 0.1742], ["H", "4a", 0.1766, 0.0506, 0.0952], ["O", "4a", 0.1033, 0.4455, 0.9865], ["N", "4a", 0.1367, 0.616, 0.4619], ["Br", "4a", 0.0488, 0.285, 0.8014]], "relaxed_in": "r²SCAN+rVV10", "starting_structure": "a measured one from the Crystallography Open Database"}, "values": {"refractive_index_at_long_wavelengths": 1.88, "electronic_permittivity": 3.53, "refractive_index_at_589_nm": 1.95, "refractive_index_at_589_nm_by_polarisation": {"along a": 1.8, "along b": 2.1, "along c": 1.96}, "birefringence_at_long_wavelengths": 0.233, "birefringence_at_589_nm": 0.297, "abbe_number": 14, "onset_of_direct_absorption_at_1_per_μm_eV": 4.01, "onset_above_band_gap_eV": 0.16, "onset_of_direct_absorption_at_10_per_μm_eV": 4.05, "direct_absorption_at_589_nm_per_μm": 0, "efficiency_of_an_ideal_solar_cell_0.5_μm_thick_by_direct_absorption_percent": 0.0}, "ground_state": {"method": "r²SCAN+rVV10", "program": "dft", "energy_above_hull_meV_per_atom": 398, "magnetic_order": "none"}, "notes_on_the_results": {"notes": ["Every transition is moved up by 0.77 eV, which makes the least direct gap 4.01 eV, as in HSE06. The band gap in HSE06 is 3.85 eV, and without phonons nothing is absorbed between the two.", "The transition across r²SCAN+rVV10's least direct gap, at Γ, is allowed: its Kane energy 2|p|²/m is 1.55 eV, as a mean over polarisations (0.00 along a, 4.6 along b and 0.00 along c). That is summed over the 2 transitions within about 0.03 eV of the lowest. Another strong transition lies only 0.14 eV higher, and isn't counted.", "The polarisations' onsets lie close together: their spread, from where one reaches 1 per μm to where all do, is 0.05 eV.", "Up to 11 eV, the mean ε₂, smoothed by 0.1 eV, has 5 peaks, of which the lowest in energy and the most prominent are 8.5 at 4.3 eV, 2.9 at 5.3 eV, 1.8 at 7.7 eV and 2.9 at 9.5 eV.", "The remaining notes are on the crystal's structure and ground state.", "Its volume ends 5% smaller than in the measured structure from which it began. The calculation leaves out thermal and zero-point expansion."]}, "run_times": {"this_property": ["HSE06 single point with band energies (64 atoms, 12 k-points, bands at 9 k-points): 63 s on 32 vCPUs (Intel Xeon).", "r²SCAN+rVV10 single point with independent-particle optics (64 atoms, 30 k-points, 264 bands, k·p interpolation between the k-points): 91 s on 16 vCPUs (Intel Xeon).", "r²SCAN+rVV10 single point with independent-particle optics (64 atoms, 30 k-points, 1 k-point for the optics, 91 empty bands): 22 s on 16 vCPUs (AMD EPYC).", "Together these used 64 vCPU-minutes."]}}